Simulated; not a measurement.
{"formula": "LaPt2Al9", "space_group": "I4_1/amd", "property": "electric field gradients and quadrupole couplings", "method": {"name": "r²SCAN", "program": "dft", "known_error": "These runs use's own PAW data, which differ from the ground state's."}, "notes": ["The gradients are for atoms at rest. Vzz is the tensor's principal value of largest size. A coupling is the size of eQVzz/h, for the isotope's tabulated quadrupole moment Q (Stone, IAEA, INDC(NDS)-0833, 2021). A site's number counts its element's sites in the structure's order.", "Spin–orbit coupling is left out, which can move the gradients at and beside Pt. In our tests it moved some heavy elements' by next to nothing, and Bi's in Bi₂Se₃ by over half.", "We haven't compared a gradient at Pt with measurement, so the known error doesn't cover it."], "caution": "Some of these results are doubtful; see the notes after them.", "values": {"sites": {"La": {"Vzz_1e21_V_per_m2": -1.43, "asymmetry": 0.0, "isotope": "139La", "quadrupole_coupling_size_MHz": 7.13, "highest_NQR_line_MHz": 1.53}, "Pt": {"Vzz_1e21_V_per_m2": 9.13, "asymmetry": 0.23, "Vzz_axis": "at 60° to its shortest bond (to Al)"}, "Al1": {"Vzz_1e21_V_per_m2": 0.13, "asymmetry": 0.0, "isotope": "27Al", "quadrupole_coupling_size_MHz": 0.474, "highest_NQR_line_MHz": 0.142}, "Al2": {"Vzz_1e21_V_per_m2": 1.12, "asymmetry": 0.51, "isotope": "27Al", "quadrupole_coupling_size_MHz": 3.96, "highest_NQR_line_MHz": 1.13}}}, "structure": {"origin_choice": 2, "cell": {"a": 10.66, "c": 7.212}, "sites": [["La", "4a", 0, 0.75, 0.125], ["Pt", "8d", 0, 0, 0.5], ["Al", "4b", 0, 0.25, 0.375], ["Al", "32i", 0.1224, 0.0478, 0.1827]], "relaxed_in": "r²SCAN", "starting_structure": "a guess, made by putting other elements into a known structure and scaling its cell"}, "ground_state": {"method": "r²SCAN", "program": "dft", "energy_above_hull_meV_per_atom": 75, "magnetic_order": "none"}, "notes_on_the_results": {"notes": ["By Löwdin's projections in the DFT code, Pt's d orbitals hold 8.99 electrons, and dxy + dx²−y² − (dxz + dyz)/2 − dz² is −0.06, with z along the axis of Vzz. These counts move charge from anions to cations, so they compare only between sites with like neighbours, and to about 0.03 electron. A positive imbalance makes Vzz more positive, but uneven p orbitals, which aren't counted, often outweigh it.", "The gradient at Pt is what is left of large parts that cancel.", "At La, Al1 and Al2, a coarser mesh of k-points may change the gradient by up to a quarter, or by 0.04 × 10²¹ V/m² where it is small."]}, "run_times": {"this_property": ["r²SCAN single point with electric field gradients (24 atoms, 500 k-points): 60 s on 4 vCPUs (Intel Xeon).", "r²SCAN single point with electric field gradients on a coarser k-mesh as a check (24 atoms, 256 k-points): 77 s on 4 vCPUs (Intel Xeon).", "r²SCAN single point (24 atoms, 256 k-points): 16 s on 16 vCPUs (Intel Xeon).", "Together these used 13 vCPU-minutes."]}}